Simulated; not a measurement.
{"formula": "Ba4In6O13", "space_group": "Iba2", "property": "core-level shift in X-ray photoemission", "of": {"line": "O 1s", "reference": "IrO₂, in space group 136"}, "method": {"name": "r²SCAN without spin–orbit coupling, with a core electron taken out of one atom in a supercell of 138 atoms, and the valence electrons relaxed (ΔSCF). Our own script subtracts the reference crystal's result", "program": "VASP 6.6.1, with our DFT code and pydefect 0.10.1 for a charged supercell's images", "known_error": "In our tests on 16 lines of oxides with a gap, 11 shifts were 0.4 to 1.5 eV above the measured ones, by 1.1 on average, and the others, which were Ti's and those of the narrow-gap Bi₂O₂Se, were up to 0.8 below them."}, "notes": ["The hole leaves the supercell charged. The screening part includes a correction of +0.36 eV for its periodic images, with the electrons' permittivity of 4.3 to 4.5 that our DFT code gives in r²SCAN.", "Counted from the valence band's top, as the known error's measurements of such crystals are too, a shift tells as much of that top as of the atom's charge. Counted from the Fermi level, as most spectra are, the line would lie higher by up to that top's real distance from the conduction band. The top is r²SCAN's, whose error differs between kinds of state, so a small shift between two crystals with unlike tops may be the functional's.", "The sites of O are numbered as the structure lists them, and a value without a site is the mean over its atoms.", "A positive shift is a higher binding energy than the reference's. The initial-state part is from the level's depth in the ground state, and the screening part is positive where the hole is screened less well than in the reference. Satellites, vibrations and surfaces are left out.", "The level's depth is from the crystal's own cell, and the screening part from two runs of the supercell with the same settings, with the hole and without. There the hole's atom is a species of its own, and the others may have softer PAW files.", "The reference was calculated at its measured structure.", "The remaining notes are on the crystal's structure and ground state.", "The gap of an oxide of Zn, Cd, In or tetravalent Sn in r²SCAN is often half the real one."], "structure": {"cell": {"a": 11.88, "b": 21.009, "c": 5.822}, "sites": [["Ba", "8c", 0.1234, 0.3362, 0], ["Ba", "8c", 0.1313, 0.1559, 0.007], ["In", "8c", 0.1061, 0.4523, 0.5023], ["In", "8c", 0.124, 0.2471, 0.5014], ["In", "8c", 0.1284, 0.0368, 0.5635], ["O", "4a", 0, 0, 0.2895], ["O", "8c", 0.0035, 0.2404, 0.7581], ["O", "8c", 0.0774, 0.4545, 0.8696], ["O", "8c", 0.117, 0.3547, 0.4813], ["O", "8c", 0.1322, 0.1319, 0.4981], ["O", "8c", 0.2195, 0.0351, 0.8968], ["O", "8c", 0.2492, 0.2472, 0.2497]], "relaxed_in": "r²SCAN", "starting_structure": "a calculated one from the Materials Project"}, "values": {"binding_energy_from_the_valence_band_top_eV": 528.58, "binding_energy_shift_eV": -1.42, "initial_state_part_eV": -2.67, "screening_part_eV": 1.24, "binding_energy_from_the_valence_band_top_by_site_eV": {"O1": 529.38, "O2": 528.14, "O3": 528.91, "O4": 528.24, "O5": 528.44, "O6": 529.15, "O7": 528.18}, "binding_energy_shift_by_site_eV": {"O1": -0.62, "O2": -1.86, "O3": -1.09, "O4": -1.76, "O5": -1.56, "O6": -0.85, "O7": -1.82}, "initial_state_part_by_site_eV": {"O1": -1.74, "O2": -3.27, "O3": -2.2, "O4": -3.01, "O5": -2.74, "O6": -2.02, "O7": -3.22}, "screening_part_by_site_eV": {"O1": 1.12, "O2": 1.41, "O3": 1.11, "O4": 1.25, "O5": 1.18, "O6": 1.17, "O7": 1.4}, "counted_from": "the valence band's top", "reference_counted_from": "the Fermi level"}, "ground_state": {"method": "r²SCAN", "program": "our DFT code", "energy_above_hull_meV_per_atom": 32, "magnetic_order": "none"}, "run_times": {"this_property": ["Our DFT code, r²SCAN DFPT permittivity and Born charges with their ground state (46 atoms, 48 k-points, 192-point k-mesh for the density and further k-points of its own for the field's response): 11 min on 16 vCPUs (AMD EPYC).", "pydefect, image-charge correction: 2 s on 4 vCPUs (AMD EPYC).", "Its runs, timed or not, include those on its reference."]}}